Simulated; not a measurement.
{"formula": "KLiPa2S5", "space_group": "I4/mcm", "property": "band gap", "method": {"name": "HSE06, without phonons or spin–orbit coupling", "program": "dft", "known_error": "We have no test on such magnets, and in our tests on four magnetic dioxides of actinides HSE06 missed the measured gap by 0.3 eV on average."}, "notes": ["HSE06 with spin–orbit coupling isn't set up here for magnets.", "Spin–orbit coupling, which is left out, splits a partly filled f shell, and may change this gap markedly.", "Coordinates of k are in the reciprocal axes of the conventional cell.", "The remaining notes are on the crystal's structure and ground state.", "Few compounds of Pa have been made, so a missing competing phase is likelier than usual.", "A partly filled 5f shell has several states in r²SCAN, and a calculation can end in one that is up to 0.1 eV per atom above the lowest, with another gap and another ranking of the magnetic orders.", "r²SCAN puts the filled 5f levels of protactinium too high and the empty ones too low, so the real gap may be much wider than r²SCAN's.", "r²SCAN can choose the wrong magnetic order, or give one to a crystal that really has none."], "caution": "Some of these results are doubtful; see the notes after them.", "structure": {"cell": {"a": 7.619, "c": 14.012}, "sites": [["K", "4a", 0, 0, 0.25], ["Li", "4b", 0, 0.5, 0.25], ["Pa", "8h", 0.16, 0.66, 0], ["S", "4c", 0, 0, 0], ["S", "16l", 0.1464, 0.6464, 0.3763]], "relaxed_in": "r²SCAN", "starting_structure": "a calculated one from the Alexandria database"}, "values": {"band_gap_eV": 0.83, "gap_type": "direct", "valence_top_at": "zone-boundary point k = (0, 0, 1)", "conduction_bottom_at": "zone-boundary point k = (0, 0, 1)", "least_direct_gap_eV": 0.83, "band_gap_with_spin_orbit_eV": null, "sizes_of_the_largest_moments_within_atomic_spheres_μB": {"Pa": 0.85}}, "ground_state": {"method": "r²SCAN", "program": "dft", "energy_above_hull_meV_per_atom": 0, "band_gap_eV": 0.11, "band_gap_with_spin_orbit_eV": 0.0, "magnetic_order": "ferromagnetic", "kind_of_order_is_decided_in_this_method": false}, "notes_on_the_results": {"notes": ["Both edges belong to the majority spin.", "HSE06's state is the lower of two that were found with the d or f orbitals filled differently, by 3 meV per atom.", "The remaining notes are on the crystal's structure and ground state.", "The ground state's moments on protactinium are the spins alone, without the orbital moments that spin–orbit coupling brings. The real moments on protactinium, and their order, may be quite different, or they may vanish.", "The magnetic order is undecided, since the lowest states are too close to rank with confidence."]}, "run_times": {"this_property": ["HSE06 single point with band energies, 3 runs (18 atoms, 16 k-points, spin-polarised): from 3.7 min to 6.5 min (both of those: bands at 5 k-points) on 16 vCPUs, summing to 16 min.", "PBEsol+U single point, 2 runs (18 atoms, 9 k-points, spin-polarised): 26 to 43 s each on 4 vCPUs (Intel Xeon).", "PBEsol+U search for the lowest filling of the orbitals (18 atoms, 9 k-points, spin-polarised, light settings): 1.9 min on 4 vCPUs (Intel Xeon).", "Together these used 4.6 vCPU-hours."]}}